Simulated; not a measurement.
{"formula": "Se2O2F2", "space_group": "C2", "property": "second-order optical susceptibility", "method": {"name": "r²SCAN perturbation theory to third order, for the electrons at low frequency with the ions held, on the structure from r²SCAN+rVV10", "program": "The DFT code, with our own scripts for the figures over directions", "known_error": "In our tests on 17 crystals with gaps over 1.5 eV in r²SCAN, a main entry was typically 15% from the one measured with infrared light and at worst 3 times it, in NaNO₂, and small entries were far rougher."}, "notes": ["The response has local fields but no excitons, and keeps r²SCAN's own gap, which is about 1.7 eV on its k-mesh, though a mesh can miss the band edges.", "d is half of χ⁽²⁾, in Voigt's notation with x along a, y along b and z normal to both. Symmetry, and Kleinman's at low frequency, gives the entries that aren't listed, and all change sign in the inverted crystal.", "A powder's d is Kurtz and Perry's root mean square over orientations, which ignores phase matching. The largest d is a size, without its sign.", "Miller's ratio is the powder's d over the cube of the mean linear susceptibility.", "The remaining notes are on the crystal's structure and ground state.", "The gap in r²SCAN+rVV10 is typically 20 to 30% too narrow, by our tests."], "values": {"powder_d_pm_per_V": 16.0, "largest_d_with_pump_and_harmonic_polarised_alike_pm_per_V": 28.2, "light_polarised_for_that_d": "at θ = 82° from z and φ = 141° from x", "d_pm_per_V": {"d16": -21.7, "d22": -10.6, "d14": 4.07, "d23": 1.12}, "refractive_indices_for_light_polarised": {"at θ = 8° from z and φ = 180° from x": 1.838, "along b": 1.893, "at θ = 82° from z and φ = 0° from x": 2.28}, "miller_ratio_pm_per_V": 0.561}, "structure": {"cell": {"a": 7.662, "b": 4.371, "c": 6.544, "beta": 121.02}, "sites": [["Se", "4c", 0.1921, 0, 0.1719], ["O", "4c", 0.2331, 0.3478, 0.1058], ["F", "4c", 0.1096, 0.1377, 0.3673]], "relaxed_in": "r²SCAN+rVV10", "starting_structure": "a calculated one from the Alexandria database"}, "ground_state": {"method": "r²SCAN+rVV10", "program": "dft", "energy_above_hull_meV_per_atom": 122, "magnetic_order": "none"}, "run_times": {"this_property": ["r²SCAN DFPT Raman tensors and χ⁽²⁾ with their ground state (6 atoms, 144 k-points, 320-point k-mesh for the density and further k-points of its own for the field's response): 1.8 min on 16 vCPUs (Intel Xeon)."]}}